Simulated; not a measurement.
{"formula": "LiGaS2", "space_group": "Pna2_1", "property": "an insulator's quasiparticle gap, as photoemission measures it", "method": {"name": "G₀W₀, starting from the crystal as relaxed in r²SCAN", "program": "dft", "settings": {"start": "PBE"}, "as_run": ["G₀W₀ from PBE, by the DFT code, on the structure that r²SCAN relaxed in the DFT code, with the screening's full dependence on frequency and without spin–orbit coupling or phonons."], "by_quantity": ["band gap, least direct gap: G₀W₀ from PBE"], "in_general": "One step of many-body perturbation theory corrects a starting functional's band edges for screened exchange and correlation. Excitons, phonons and spin–orbit coupling, which usually lower absorption edges, are left out. Started from r²SCAN it averaged 0.1 eV above 24 simple solids' measured gaps, and started from HSE06 0.3, scattering by 0.2. From r²SCAN, shallow filled d levels left gaps too narrow, by 1.4 eV in CuCl and 0.5 in ZnO, probably partly because our basis is incomplete. The DFT code calculates the quasiparticle levels. Our own scripts extrapolate them in plane waves and k-points, interpolate the corrections onto the crystal's denser bands, and for heavy atoms may estimate spin–orbit coupling from its effect in r²SCAN.", "caveats": ["One step of GW depends on its start. From PBE it usually leaves gaps too narrow, most with shallow filled d levels, or where it more than doubles PBE's gap."]}, "notes": ["G₀W₀ from PBE, by the DFT code, on the structure that r²SCAN relaxed in the DFT code, with the screening's full dependence on frequency and without spin–orbit coupling or phonons."], "values": {"band_gap_by_G₀W₀_from_PBE_in_eV": 4.6, "least_direct_gap_by_G₀W₀_from_PBE_in_eV": 4.6, "excess_of_the_least_direct_gap_over_the_band_gap_by_G₀W₀_from_PBE_in_eV": 0}, "structure": {"cell": {"a": 6.532, "b": 7.87, "c": 6.244}, "sites": [["Li", "4a", 0.0854, 0.1224, 0], ["Ga", "4a", 0.0734, 0.626, 0.0037], ["S", "4a", 0.0663, 0.6163, 0.3699], ["S", "4a", 0.0944, 0.1363, 0.3892]], "relaxed_in": "r²SCAN", "starting_structure": "a measured one from the Crystallography Open Database"}, "notes_on_the_results": {"notes": ["Band gap by G₀W₀: 4.60 eV, direct, at Γ.", "In PBE, G₀W₀'s two edge states lie 3.11 eV apart. With bare exact exchange in place of PBE's exchange and correlation they would lie 10.4 eV apart, so screening takes back 5.8 eV. The quasiparticles' weights Z are 0.77 at the top and 0.79 at the bottom.", "Convergence: 16 k-points, with the screening and the empty bands cut off at 100 eV, give an unconverged 4.56 eV. Extrapolating the mesh, from 8 and 16 points, changes that by +0.01 eV. Extrapolating the basis, by runs with harder PAW files and cutoffs of up to 260 eV on a coarser mesh, and by a remainder that is fitted to higher cutoffs in small cells, changes it by +0.03 eV. The numerical error is about ±0.05 eV, mostly from the basis.", "Spin–orbit coupling changes r²SCAN's gap by under 0.02 eV."], "on_the_method": {"caveats": ["The numerical error is about ±0.05 eV, mostly from the basis."], "uncertainty_of_the_calculation": {"band gap": "0.05 eV"}}}, "run_times": {"this_calculation": ["G₀W₀@PBE quasiparticle energies with their ground state, 5 runs (16 atoms): from 27 s (2 k-points, 785 bands, 100 eV screening cutoff) to 10 min (2 k-points, 1,617 bands, 165 eV screening cutoff) on 4 vCPUs (AMD EPYC), summing to 23 min.", "G₀W₀@PBE quasiparticle energies with their ground state (16 atoms, 2 k-points, 3,128 bands, 260 eV screening cutoff): 7.0 min on 16 vCPUs (AMD EPYC).", "r²SCAN single point with band energies (16 atoms, 36 k-points, bands at 2 k-points): 7 s on 4 vCPUs (AMD EPYC).", "r²SCAN+SOC single point with band energies (16 atoms, 36 k-points, with a search for the band edges over many further k-points): 31 s on 16 vCPUs (Intel Xeon).", "Together these used 3.5 vCPU-hours."]}}